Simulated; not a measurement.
{"formula": "Mg8PtSn2", "space_group": "Immm", "property": "relaxed structure and formation energy", "method": {"name": "r²SCAN", "program": "dft", "known_error": "On alloys and other crystals with few anions or none in our tests, it missed measured formation enthalpies by 0.05 eV per atom and volumes by 1.5% on average. Its competing phases and elements may have used any of our builds. Put on one zero, their energies agreed within 0.13 meV per atom in nine of ten, but about one magnetic run in fifty ended in another state."}, "notes": ["A learned potential took the relaxation's first steps, and DFT finished it. No distortion of lower symmetry was looked for, except any that an order of spins or orbitals brings, so the crystal may be unstable against one.", "The values with spin–orbit coupling rest on a further run, with no atom moved. All the others leave it out.", "The hull is built from a list of measured and predicted phases of these elements, in the same method. Most of those were relaxed by a learned potential and then loosely by DFT, which in a few left the potential's cell as it was.", "In our tests the cohesive energies of 22 transition metals missed by 0.4 eV per atom on average, and a compound carries its elements' errors in proportion.", "The states at the Fermi level are averaged over about 0.1 eV.", "A label such as Mg1 counts that element's sites, in the structure's order.", "The formation energy is relative to hcp Mg, fcc Pt and grey Sn.", "r²SCAN puts grey tin, the reference for Sn, about 0.1 eV per atom too far below white tin, the metal (against the real difference in Mehl et al., arXiv:2010.07168). So a metal's formation energy can be about 0.1 eV too high for each Sn atom, as our fit to measured intermetallics also finds, with a wide scatter. That changes its energy above the hull only where elemental Sn is a competing phase."], "caution": "Some of these results are doubtful; see the notes after them.", "structure": {"cell": {"a": 4.843, "b": 6.732, "c": 14.44}, "sites": [["Mg", "4g", 0, 0.2261, 0], ["Mg", "4i", 0, 0, 0.1801], ["Mg", "8l", 0, 0.2438, 0.3657], ["Pt", "2b", 0, 0.5, 0.5], ["Sn", "4j", 0.5, 0, 0.3209]], "relaxed_in": "r²SCAN", "before_relaxation": {"source": "a calculated one from the Alexandria database", "space_group": "C2/m", "cell": {"a": 16.031, "b": 4.794, "c": 6.843, "beta": 112.96}, "sites": [["Mg", "4i", 0.1069, 0, 0.4057], ["Mg", "4i", 0.1491, 0, 0.918], ["Mg", "4i", 0.3159, 0, 0.7656], ["Mg", "4i", 0.4851, 0, 0.2033], ["Pt", "2a", 0, 0, 0], ["Sn", "4i", 0.3204, 0, 0.3227]]}}, "values": {"formation_energy_eV_per_atom": -0.3, "energy_above_hull_meV_per_atom": 67, "cohesive_energy_eV_per_atom": 2.65, "band_gap_eV": 0.0, "states_at_fermi_level_per_eV_per_atom": 0.28, "unenhanced_sommerfeld_coefficient_mJ_per_K2_per_mol_of_atoms": 0.67, "density_g_per_cm3": 4.42, "volume_Å3_per_atom": 21.4, "magnetic_order": "none", "formation_energy_with_spin_orbit_eV_per_atom": -0.296, "band_gap_with_spin_orbit_eV": 0.0, "states_at_fermi_level_with_spin_orbit_per_eV_per_atom": 0.27, "dimensions_of_bonding": 3, "is_polar": false, "nearest_neighbours_Å": {"Mg–Pt": 2.6, "Mg–Sn": 3.0, "Mg–Mg": 3.01}, "neighbours": {"Mg1": "2 Pt at 2.86 Å, 8 Mg (7 at 3.01 to 3.11 and 1 at 3.69 Å) and 2 Sn at 3.18 Å", "Mg2": "8 Mg (2 at 3.01, 4 at 3.05 and 2 at 3.14 Å) and 4 Sn (2 at 3.16 and 2 at 3.37 Å)", "Mg3": "1 Pt at 2.60 Å, 3 Sn (2 at 3.00 and 1 at 3.20 Å) and 6 Mg at 3.05 to 3.28 Å", "Pt": "8 Mg (4 at 2.60 and 4 at 2.86 Å) [cube]", "Sn": "12 Mg at 3.00 to 3.37 Å [anticuboctahedron]"}, "lowest_mixture_of_other_formulas": [{"formula": "Mg2Sn", "space_group": "Fm-3m", "share_of_atoms": 0.545, "formation_energy_eV_per_atom": -0.26, "structure_is_from": "the Materials Project"}, {"formula": "Mg3Pt", "space_group": "P6_3cm", "share_of_atoms": 0.364, "formation_energy_eV_per_atom": -0.62, "structure_is_from": "the Materials Project"}, {"formula": "Mg", "share_of_atoms": 0.091}], "energy_above_that_mixture_meV_per_atom": 67}, "notes_on_the_results": {"notes": ["The crystal's relaxation moved far from the starting structure.", "The crystal's relaxation began in space group C2/m with 11 atoms in the primitive cell, and ended within 0.03 Å of the higher symmetry of space group Immm.", "Another structure of this formula, one from Alexandria in space group C2/m, lies 1 meV per atom above the crystal, which counts as a tie, and has nearly the same volume.", "No lower state came from starting with parallel or opposed spins."]}, "run_times": {"relaxation_and_ground_state": ["The learned potential PET-MAD, first guess at the structure, which DFT may not use (11 atoms): 11 s on 4 vCPUs (AMD EPYC).", "r²SCAN single point, 3 runs (11 atoms): from 11 s (144 k-points, light settings) to 24 s (48 k-points, spin-polarised) on 4 vCPUs (AMD EPYC), summing to 50 s.", "r²SCAN single point, 7 runs (spin-polarised, light settings): from 9 s (11 atoms, 144 k-points) to 24 s (22 atoms, 72 k-points) on 16 vCPUs (AMD EPYC), summing to 1.8 min.", "r²SCAN relaxation, 3 runs (11 atoms): from 9 s (160 k-points, 2 steps) to 19 s (160 k-points, 9 steps) on 16 vCPUs (AMD EPYC), summing to 43 s.", "r²SCAN single point with band energies (11 atoms, 192 k-points, bands at 278 k-points): 11 s on 16 vCPUs (AMD EPYC).", "r²SCAN single point with density of states (11 atoms, 72 k-points, 576-point k-mesh for the density of states): 8 s on 16 vCPUs (AMD EPYC).", "r²SCAN+SOC single point with density of states (11 atoms, 72 k-points, 576-point k-mesh for the density of states): 30 s on 16 vCPUs (AMD EPYC).", "Together these used 58 vCPU-minutes."]}}